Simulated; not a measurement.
{"formula": "HfZrBi", "space_group": "Pnma", "property": "optical response and colour of a metal", "method": {"name": "r²SCAN", "program": "dft", "known_error": "In our tests on 21 metals, its reflectance near 633 nm missed the measured one by 4 percentage points in the median, but by 19 to 28 in copper, TiN and AuAl₂, and in an earlier test by 38 in VN."}, "notes": ["The spectrum is that of independent particles, without local fields or spin–orbit coupling. The free electrons' damping isn't calculated, but taken as 0.1 eV. The transitions between bands are smeared by 0.1 eV, and their lifetimes, which would smooth peaks and dips, are left out.", "A reflectance is a flat surface's at normal incidence, and the colour is that of its mirror reflection in daylight. They and ε are means over polarisations. The film is free-standing and has that mean ε, and the sunlight is AM1.5G. The sphere is far smaller than the wavelength, and a value for a range is a mean over photon energy.", "The lowest plasmon is taken as the first energy at which ε₁ rises through zero with an ε₂ under 2, or under 5 if that zero is sharp. The strongest peak of energy loss can lie far higher. Over 8 eV ε₁ often grazes zero, so the plasmon can be many eV wide, and another zero could have counted. Its energy hasn't been tested against measurement."], "values": {"unscreened_plasma_energy_of_free_electrons_eV": 2.78, "least_unscreened_plasma_energy_over_polarisations_eV": 2.34, "polarisation_of_plasmon_and_onset": "along b", "lowest_plasmon_eV": 17.07, "interband_onset_eV": null, "reflectance_percent": {"450 nm": 46, "550 nm": 50, "633 nm": 50, "650 nm": 51}, "permittivity_at_633_nm": {"ε1": 5.1, "ε2": 20}, "interband_ε2": {"0.5 eV": 55, "0.75 eV": 42, "1 eV": 27, "1.25 eV": 24, "1.5 eV": 22, "2 eV": 20, "3 eV": 15, "5 eV": 10}, "colour_CIELAB": {"L*": 76, "a*": -1, "b*": 4, "C*": 4}, "sunlight_absorbed_by_an_opaque_piece_percent": 47, "daylight_through_a_10_nm_film_percent": 24, "width_of_hyperbolic_range_eV": 0.0, "absorption_of_a_small_sphere_in_water_um2_per_um3": {"400 to 700 nm": 13, "700 to 1350 nm": 5.2}, "mean_interband_ε2_from_800_to_2500_nm": 32}, "structure": {"cell": {"a": 7.501, "b": 3.961, "c": 9.494}, "sites": [["Hf", "4c", 0.122, 0.25, 0.0744], ["Zr", "4c", 0.0814, 0.25, 0.7032], ["Bi", "4c", 0.2088, 0.25, 0.3857]], "relaxed_in": "r²SCAN", "starting_structure": "a calculated one from the Alexandria database"}, "ground_state": {"method": "r²SCAN", "program": "dft", "energy_above_hull_meV_per_atom": 30, "magnetic_order": "none"}, "notes_on_the_results": {"notes": ["The free electrons' plasma energy is 2.78 eV (2.7 along a, 3.2 along b and 2.3 along c). The plasmon is given for light polarised along b, where the crystal conducts best. That polarisation's ε₁ first rises through zero at 0.79 eV, but with an ε₂ of 32 that is too damped to count as a plasmon. The lowest zero that is sharp, or has little loss, is the plasmon at 17.07 eV.", "For light polarised along b, the ε₂ of the transitions between bands is already over 1 at 0.3 eV, the lowest energy that is looked at, so no onset is given. A clear window, in which it stays under 1 just above the plasmon, is looked for only where the plasmon lies under 5 eV.", "At 633 nm, depending on the polarisation, it reflects 52% along a, 51% along b and 48% along c, a contrast of 4 points.", "The absorption of a small sphere of it in water has no strong, clear peak between 0.5 and 5 eV, but rises to 51 μm² per μm³ by 5 eV. The sphere's plasmon needs ε₁ near −3.5 and a small ε₂.", "From 0.31 eV to 1.06 eV, ε₁ is negative for one polarisation and positive for another, and that is the widest of several such stretches. But to count as hyperbolic it has to be larger in size than ε₂ in both, and no such range is 0.05 eV wide. Within that stretch it comes nearest at 0.73 eV, where ε is −15 + 56i along a, −4.0 + 36i along b and 12 + 44i along c."]}, "run_times": {"this_property": ["r²SCAN single point with independent-particle optics (12 atoms, 216 k-points, 108-point k-mesh for the optics, 227 bands, k·p interpolation between the k-points): 3.4 min on 4 vCPUs (Intel Xeon)."]}}